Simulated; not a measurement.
{"formula": "VBi", "space_group": "Pmma", "property": "magnetic ground state among collinear orders", "method": {"name": "r²SCAN+rVV10", "program": "dft", "known_error": "On metals of V to Ni other than oxides and halides in our tests, it told rightly whether a magnet has a net moment or is an antiferromagnet in 82 of 96, made strong magnets' net moments 14% too large on average, and gave moments to 13 of 22 that have no magnetic order. Its competing phases and elements may have used any of our builds. Put on one zero, their energies agreed within 0.13 meV per atom in nine of ten, but about one magnetic run in fifty ended in another state."}, "notes": ["The moments are spins alone, and a site's is that within a sphere whose radius is about 0.4 of its atom's shortest bond.", "A label such as V1 counts that element's sites, in the structure's order.", "The values with spin–orbit coupling rest on a further run, with no atom moved and the spins started along c. All the others leave it out.", "Moments that are too large can reverse the polarisation's sign, as they do in iron.", "In our tests, without rVV10, r²SCAN made most magnetic metals' net moments too large, a few by over half. A weak moment can be several times too large, and even a large one may not be real."], "caution": "Some of these results are doubtful; see the notes after them.", "values": {"magnetic_order": "ferrimagnetic", "kind_of_order_is_decided_in_this_method": false, "net_moment_μB_per_formula_unit": 0.07, "magnetisation_T": 0.018, "site_moments_μB": {"V1": -1.12, "V2": 1.25}, "spin_polarisation_at_fermi_level_percent": -9, "with_spin_orbit": {"sizes_of_spin_moments_μB": {"V": {"from": 1.17, "to": 1.28}}, "net_spin_moment_μB_per_formula_unit": 0.06}, "without_it_on_the_same_k_points": {"sizes_of_spin_moments_μB": {"V": 1.15}, "net_spin_moment_μB_per_formula_unit": 0.03}, "list_of_orders": [{"order": "spins opposed in all of the V1–V2 pairs at 2.63 Å, none of the V1–V1 pairs at 2.74 Å, none of the V2–V2 pairs at 3.12 Å, none of the V1–V1 pairs at 4.24 Å and all of the V2–V2 pairs at 6.97 Å", "energy_meV_per_magnetic_atom": -39}, {"order": "the ground state's order (spins opposed in all of the V1–V2 pairs at 2.63 Å, none of the V1–V1 pairs at 2.74 Å, none of the V2–V2 pairs at 3.12 Å, none of the V1–V1 pairs at 4.24 Å and none of the V2–V2 pairs at 6.97 Å)", "energy_meV_per_magnetic_atom": -38}, {"order": "spins opposed in all of the V2–V2 pairs at 3.12 Å and none at 6.97 Å (0.9 μB on only half of the V)", "energy_meV_per_magnetic_atom": -8.1}, {"order": "no moments", "energy_meV_per_magnetic_atom": 0}]}, "structure": {"cell": {"a": 5.473, "b": 4.239, "c": 7.902}, "sites": [["V", "2a", 0, 0, 0], ["V", "2f", 0.25, 0.5, 0.0947], ["Bi", "2e", 0.25, 0, 0.3311], ["Bi", "2f", 0.25, 0.5, 0.7514]], "relaxed_in": "r²SCAN+rVV10", "starting_structure": "a calculated one from the Open Quantum Materials Database"}, "ground_state": {"method": "r²SCAN+rVV10", "program": "dft", "energy_above_hull_meV_per_atom": 84}, "notes_on_the_results": {"notes": ["Another order lies about as low in the rougher runs, and the net moment is small, so the kind of order isn't decided.", "By their coarse meshes of k-points, the list's energies can be several meV off.", "The polarisation is averaged over about 0.1 eV, and is negative since it favours the minority spin.", "Another structure of this formula, one built by analogy with a form of VP, in space group Cmcm, lies 24 meV per atom below the crystal.", "Spins are opposed in all of the V1–V2 pairs at 2.63 Å and in none of the V1–V1 pairs at 2.74 Å.", "This is the lowest state found from 24 collinear starts. The list's distances and energies, per V, are from rougher runs with fewer k-points, on one structure close to the final one. With the two compared states relaxed and with the full k-points, this state lies 24 meV per V below the state without moments. The order that is lowest in the list ends 5.0 meV per V above this one. The list leaves out further states, from −0.9 up."]}}